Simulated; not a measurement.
{"title": "Infrared bands before and after a step. Co-reactant's ligand exchange, on β-Si₃N₄(0001) with 6.0 NH₂ and 6.0 NH per nm²: first MoF₆ binds at N–H and loses F as HF; and in this step N₂H₄ replaces the grafted group's F with NHNH₂, releasing HF", "sort": "co-reactant's ligand exchange", "process": "Steps of this sort occur in a co-reactant's half-cycle of atomic layer deposition. These molecules and this surface are one of many combinations that were calculated for comparison, and need not be a working process.", "equation": "N–MoF₅* + N₂H₄ → N–MoF₄(NHNH₂)* + HF", "notation": "A star marks what is bound to the surface. The atoms before a grafted atom count the surface's hydrogens that its ligands have taken, and it may be bonded to more.", "surface": "β-Si₃N₄(0001) with 6.0 NH₂ and 6.0 NH per nm², carrying the product of N–H* + MoF₆ → N–MoF₅* + HF. Its Mo atom is bonded to one N of the face's own. Beyond those equations, a proton has moved between the face's own groups, making an NH₂ bonded to two Si", "molecules": ["MoF₆, molybdenum hexafluoride", "N₂H₄, hydrazine", "HF, hydrogen fluoride"], "series": [{"series": "on several surfaces: first MoF₆ binds at X–H and loses F as HF; and in this step N₂H₄ replaces the grafted group's F with NHNH₂, releasing HF", "what_changes": "the surface", "here": "β-Si₃N₄(0001) with 6.0 NH₂ and 6.0 NH per nm²"}, {"series": "on β-Si₃N₄(0001) with 6.0 NH₂ and 6.0 NH per nm²: first MF₆ binds at N–H and loses F as HF; and in this step N₂H₄ replaces the grafted group's F with NHNH₂, releasing HF", "what_changes": "the central atom M", "here": "Mo"}, {"series": "on β-Si₃N₄(0001) with 6.0 NH₂ and 6.0 NH per nm²: first MoF₆ binds at N–H and loses F as HF; and in this step HY replaces the grafted group's F with Y, releasing HF", "what_changes": "the molecule HY", "here": "N₂H₄"}], "method": {"structures": "The slab was cut from the bulk crystal, with five atomic planes. Its lowest layers are held at the bulk's places, and their cut bonds are capped with H. Its top was annealed with the learned potential PET-MAD-S 1.6, and r²SCAN+rVV10 then chose among several forms. The cell has r²SCAN+rVV10's own lattice constants. The crystal's own narrow channels run straight through the slab, to its held back. A learned potential (or in a few steps a rule) proposed the step's product, and r²SCAN+rVV10 in our DFT code relaxed it and the surface before the step. Lower forms may exist. The periodic cell is 13.16 by 13.16 Å at 120°, with about 10 Å of vacuum along z. For this record each method relaxed all but the 60 held atoms again, in that same cell, by our quasi-Newton optimiser on VASP's forces, to 0.015 eV/Å unless a doubt says otherwise.", "dft": "Plane-wave PAW DFT in VASP 6.6.1, with a cutoff of 520 eV, the Γ point alone, Gaussian smearing of 0.01 eV, a dipole correction, and no spin unless a note says so. A value is r²SCAN+rVV10's unless it names another method.", "vibrations": "Each method's force constants are from central differences of its forces, at ±0.03 Å, or ±0.015 Å for an H on C, N, O, F or another H. Only the atoms whose positions are listed move: the added and the reacting groups, some other groups whose bond to H the step stretches, shortens or turns, and some of the atoms that hold them. The others are held in place, and atoms that a translation of the slab relates share their constants.", "bands": "A band gathers nearby modes with one assignment, and gives their summed intensity and their mean wavenumber, weighted by the intensities of r²SCAN+rVV10's modes. Another method's modes, and those with every moving H replaced by D, are matched by overlap, and left out where that is poor. Modes under 300 cm⁻¹ aren't given, nor the slab's own, nor most that are dark because like groups move out of phase. A band's coupling is the kinetic energy that the held neighbours would have as free masses, as a share of its own. It's stated from 4%, where the band is less sure, and the band is left out from 8%, or from 30% for a ligand's own motion. Some that are given still lie among the slab's own phonons, and would mix with them.", "assignments": "Our code makes the assignments, by each bond's share of the potential energy and the bends' kinetic energies. Shares are rough for bends, and for bonds in a ring or a bridge, so a name with a share under half is unsure too. “On” lists a group's bonded neighbours, and a dash says nothing of a bond's order. Symmetric and antisymmetric compare a bridge's bonds to like atoms, and otherwise the like bonds of the atom that is named first. A skeletal bend changes the directions of the named atom's bonds to heavy atoms. Its share is scaled down above 1100 cm⁻¹, where such motion is mostly recoil. A group is called hydrogen-bonded if its H points towards a C, N, O or F within 2.2 Å, and weakly so within 2.6 Å. Those limits are 2.3 and 2.9 Å for a heavier chalcogen or halogen, and 1.8 and 2.05 Å for a hydride. A force constant is the Cartesian one between the bond's two atoms, along the bond, and not a valence one.", "intensities": "An intensity is the usual double-harmonic one, per mole of cells, for only the named directions of the field. The normal one is from the slope of the whole cell's dipole, so it includes the slab's screening, and is that for a field in the vacuum. That slope is found from the forces in fields of ±0.1 V/Å in PBEsol, and otherwise from the displacements. The in-plane one sums both directions, from PBEsol's Born charges by perturbation theory, with no dipole correction. These are rough on so few k-points, and what their sum misses zero by is taken off the slab's own heavy atoms.", "anharmonicity": "“With anharmonicity” is an estimate for stretches of H, which takes each bond as a Morse oscillator whose exponent is from DFT's forces at ±0.06 Å, with one exponent for all of a carbon's H. It's rough for hydrogen-bonded groups."}, "known_errors": ["Against 27 measured bands of groups on oxides and nitrides, mostly as powders or films, r²SCAN+rVV10's wavenumbers (with anharmonicity for stretches of H, and otherwise harmonic) are a median 1.5% off, or 27 cm⁻¹, with 11 too high. 25 are within 6%, and the worst is 9% off. Of 24 differences of 20 cm⁻¹ or more between like bands, 19 have the right sign, and their median error is 60%. 2 more measured bands couldn't be matched with a calculated one. 1 hadn't finished, and couldn't turn the verdict. That missed our marks, which were a median of 2.5%, nine in ten within 6%, four signs in five, and differences to 50%.", "Intensities weren't checked on surfaces. In 21 measured bands of 8 small gases, r²SCAN+rVV10's are a median 18% off, and lie between 0.7 and 1.6 times the measured ones, which are themselves unsure by 10 to 20%.", "The former's intensities of over 10 km/mol changed by a median of under 1% (at most 87%).", "The former's intensities of over 10 km/mol changed by a median 3% (at most 25%).", "Wavenumbers are unscaled, and are for this one structure at rest, with its periodic images moving in phase. Overtones, Fermi resonances, line widths, temperature, other conformers and sites, and coupling to groups that are held are all left out."], "before_the_step": {"moving_atoms": "MoSi₇N₉H₁₅F₅", "modes_given": "41 of 111", "bands": [{"assignment": "antisymmetric N–H stretch of weakly hydrogen-bonded NH₂ on Si", "at": "N141 N142 N143 N151 N152", "modes": 5, "harmonic_per_cm": {"r²SCAN+rVV10": 3608, "rev-vdW-DF2": 3502, "PBEsol": 3513}, "range_per_cm": [3587, 3631], "with_anharmonicity_per_cm": 3450, "harmonic_with_D_per_cm": 2658, "bond_Å": {"r²SCAN+rVV10": 1.01, "rev-vdW-DF2": 1.02, "PBEsol": 1.021}, "force_constant_eV_per_Å2": 42.2, "hydrogen_bond": "2.38 Å from H to F or N"}, {"assignment": "antisymmetric N–H stretch of hydrogen-bonded NH₂ on Si", "at": "N150", "modes": 1, "harmonic_per_cm": {"r²SCAN+rVV10": 3575, "rev-vdW-DF2": 3468, "PBEsol": 3474}, "with_anharmonicity_per_cm": 3416, "harmonic_with_D_per_cm": 2634, "bond_Å": {"r²SCAN+rVV10": 1.013, "rev-vdW-DF2": 1.022, "PBEsol": 1.025}, "force_constant_eV_per_Å2": 41.2, "hydrogen_bond": "2.36 Å from H to F or N"}, {"assignment": "symmetric N–H stretch of weakly hydrogen-bonded NH₂ on Si", "at": "N141 N142 N143 N151 N152", "modes": 5, "harmonic_per_cm": {"r²SCAN+rVV10": 3514, "rev-vdW-DF2": 3410, "PBEsol": 3407}, "range_per_cm": [3472, 3538], "by_field_per_cm": {"normal": 3497, "in_plane": 3516}, "with_anharmonicity_per_cm": 3357, "harmonic_with_D_per_cm": 2542, "bond_Å": {"r²SCAN+rVV10": 1.012, "rev-vdW-DF2": 1.022, "PBEsol": 1.023}, "force_constant_eV_per_Å2": 41.8, "hydrogen_bond": "2.40 Å from H to F or N"}, {"assignment": "symmetric N–H stretch of hydrogen-bonded NH₂ on Si", "at": "N150", "modes": 1, "harmonic_per_cm": {"r²SCAN+rVV10": 3486, "rev-vdW-DF2": 3382, "PBEsol": 3346}, "with_anharmonicity_per_cm": 3328, "harmonic_with_D_per_cm": 2521, "bond_Å": {"r²SCAN+rVV10": 1.013, "rev-vdW-DF2": 1.023, "PBEsol": 1.025}, "force_constant_eV_per_Å2": 41.2, "hydrogen_bond": "2.38 Å from H to F or N"}, {"assignment": "N–H stretch of weakly hydrogen-bonded NH on two Si", "at": "N98", "modes": 1, "harmonic_per_cm": {"r²SCAN+rVV10": 3358, "rev-vdW-DF2": 3223, "PBEsol": 3120}, "with_anharmonicity_per_cm": 3182, "harmonic_with_D_per_cm": 2454, "bond_Å": {"r²SCAN+rVV10": 1.023, "rev-vdW-DF2": 1.034, "PBEsol": 1.043}, "force_constant_eV_per_Å2": 37.3, "hydrogen_bond": "2.21 Å from H to N"}, {"assignment": "N–H stretch of hydrogen-bonded NH₂ on two Si", "at": "N104", "modes": 1, "harmonic_per_cm": {"r²SCAN+rVV10": 3002, "rev-vdW-DF2": 2881, "PBEsol": 2745}, "with_anharmonicity_per_cm": 2767, "harmonic_with_D_per_cm": 2193, "bond_Å": {"r²SCAN+rVV10": 1.044, "rev-vdW-DF2": 1.057, "PBEsol": 1.068}, "force_constant_eV_per_Å2": 29.1, "hydrogen_bond": "1.80 Å from H to N"}, {"assignment": "N–H stretch of hydrogen-bonded NH₂ on two Si", "at": "N104", "modes": 1, "harmonic_per_cm": {"r²SCAN+rVV10": 2935, "rev-vdW-DF2": 2792, "PBEsol": 2592}, "with_anharmonicity_per_cm": 2694, "harmonic_with_D_per_cm": 2145, "bond_Å": {"r²SCAN+rVV10": 1.049, "rev-vdW-DF2": 1.062, "PBEsol": 1.078}, "force_constant_eV_per_Å2": 28.6, "hydrogen_bond": "1.95 Å from H to N"}, {"assignment": "scissor of NH₂ on two Si", "at": "N104", "modes": 1, "harmonic_per_cm": {"r²SCAN+rVV10": 1585, "rev-vdW-DF2": 1547, "PBEsol": 1531}, "harmonic_with_D_per_cm": 1155}, {"assignment": "scissor of NH₂ on Si", "modes": 6, "harmonic_per_cm": {"r²SCAN+rVV10": 1552, "rev-vdW-DF2": 1502, "PBEsol": 1464}, "range_per_cm": [1536, 1558], "by_field_per_cm": {"normal": 1556, "in_plane": 1542}, "harmonic_with_D_per_cm": 1167}, {"assignment": "wag of NH₂ on two Si", "at": "N104", "share_percent": 80, "modes": 1, "harmonic_per_cm": {"r²SCAN+rVV10": 1263, "rev-vdW-DF2": 1239, "PBEsol": 1259}, "harmonic_with_D_per_cm": 979}, {"assignment": "bend of NH on two Si", "at": "N98", "modes": 1, "harmonic_per_cm": {"r²SCAN+rVV10": 1227, "rev-vdW-DF2": 1202, "PBEsol": 1202}}, {"assignment": "twist of NH₂ on two Si", "at": "N104", "share_percent": 57, "mixed_with": "Mo–N stretch of N on Mo and Si (18%)", "modes": 1, "harmonic_per_cm": {"r²SCAN+rVV10": 1155, "rev-vdW-DF2": 1126, "PBEsol": 1133}}, {"assignment": "Mo–N stretch of N on Mo and Si", "at": "N134", "share_percent": 35, "mixed_with": "Si–N stretch of N on Mo and Si (33%); twist of NH₂ on two Si (16%)", "modes": 1, "harmonic_per_cm": {"r²SCAN+rVV10": 1108, "rev-vdW-DF2": 1069, "PBEsol": 1071}, "bond_Å": {"r²SCAN+rVV10": 1.768, "rev-vdW-DF2": 1.783, "PBEsol": 1.784}, "force_constant_eV_per_Å2": 31.6}, {"assignment": "Si–N stretch of NH₂ on Si", "share_percent": 73, "mixed_with": "motion of the slab's own bonds (15%)", "coupling_percent": 4, "modes": 6, "harmonic_per_cm": {"r²SCAN+rVV10": 870, "rev-vdW-DF2": 844, "PBEsol": 850}, "range_per_cm": [858, 895], "by_field_per_cm": {"normal": 879, "in_plane": 868}, "harmonic_with_D_per_cm": 826, "bond_Å": {"r²SCAN+rVV10": 1.713, "rev-vdW-DF2": 1.726, "PBEsol": 1.72}, "force_constant_eV_per_Å2": 21.9}, {"assignment": "rock of NH₂ on Si", "at": "N141 N142 N143 N150 N151", "share_percent": 68, "mixed_with": "motion of the slab's own bonds (11%); Si–N stretch of NH₂ on Si (11%)", "modes": 5, "harmonic_per_cm": {"r²SCAN+rVV10": 869, "rev-vdW-DF2": 850, "PBEsol": 857}, "range_per_cm": [848, 913], "by_field_per_cm": {"normal": 897, "in_plane": 868}}, {"assignment": "rock of NH₂ on Si", "at": "N152", "share_percent": 63, "mixed_with": "bend of NH on two Si (18%)", "modes": 1, "harmonic_per_cm": {"r²SCAN+rVV10": 811, "rev-vdW-DF2": 791, "PBEsol": 782}, "normal_intensity_km_per_mol": {"r²SCAN+rVV10": 0.5, "rev-vdW-DF2": 0.3, "PBEsol": 1.0}}, {"assignment": "bend of NH on two Si", "at": "N98", "share_percent": 44, "mixed_with": "rock of NH₂ on Si (35%)", "modes": 1, "harmonic_per_cm": {"r²SCAN+rVV10": 807, "rev-vdW-DF2": 803}, "normal_intensity_km_per_mol": {"r²SCAN+rVV10": 0.2, "rev-vdW-DF2": 0.1}}, {"assignment": "rock of NH₂ on two Si", "at": "N104", "share_percent": 76, "modes": 1, "harmonic_per_cm": {"r²SCAN+rVV10": 778, "rev-vdW-DF2": 772, "PBEsol": 816}}, {"assignment": "antisymmetric Si–N stretch of NH₂ on two Si", "at": "N104", "coupling_percent": 5, "modes": 1, "harmonic_per_cm": {"r²SCAN+rVV10": 731, "rev-vdW-DF2": 715, "PBEsol": 729}, "bond_Å": {"r²SCAN+rVV10": 1.825, "rev-vdW-DF2": 1.832, "PBEsol": 1.821}, "force_constant_eV_per_Å2": 9.7}], "strongest_left_out_for_their_coupling": ["antisymmetric Mo–F stretch of F on Mo", "Mo–F stretch of F on Mo", "wag of NH₂ on Si", "symmetric Mo–F stretch of F on Mo", "torsion of NH₂ on Si", "skeletal bend at Si on four N"]}, "after_the_step": {"moving_atoms": "MoSi₇N₁₁H₁₈F₄", "modes_given": "54 of 123", "bands": [{"assignment": "antisymmetric N–H stretch of hydrogen-bonded NH₂ on Si", "at": "N141", "modes": 1, "harmonic_per_cm": {"r²SCAN+rVV10": 3651, "rev-vdW-DF2": 3545, "PBEsol": 3545}, "with_anharmonicity_per_cm": 3493, "harmonic_with_D_per_cm": 2689, "bond_Å": {"r²SCAN+rVV10": 1.006, "rev-vdW-DF2": 1.015, "PBEsol": 1.017}, "force_constant_eV_per_Å2": 43.4, "hydrogen_bond": "2.33 Å from H to N"}, {"assignment": "antisymmetric N–H stretch of weakly hydrogen-bonded NH₂ on Si", "at": "N143 N151", "modes": 2, "harmonic_per_cm": {"r²SCAN+rVV10": 3601, "rev-vdW-DF2": 3495, "PBEsol": 3512}, "range_per_cm": [3588, 3615], "with_anharmonicity_per_cm": 3443, "harmonic_with_D_per_cm": 2655, "bond_Å": {"r²SCAN+rVV10": 1.011, "rev-vdW-DF2": 1.021, "PBEsol": 1.022}, "force_constant_eV_per_Å2": 42.0, "hydrogen_bond": "2.32 Å from H to N"}, {"assignment": "antisymmetric N–H stretch of hydrogen-bonded NH₂ on Si", "at": "N142 N150 N152", "modes": 3, "harmonic_per_cm": {"r²SCAN+rVV10": 3563, "rev-vdW-DF2": 3452, "PBEsol": 3447}, "range_per_cm": [3556, 3575], "with_anharmonicity_per_cm": 3403, "harmonic_with_D_per_cm": 2623, "bond_Å": {"r²SCAN+rVV10": 1.013, "rev-vdW-DF2": 1.023, "PBEsol": 1.026}, "force_constant_eV_per_Å2": 41.1, "hydrogen_bond": "2.23 Å from H to F or N"}, {"assignment": "symmetric N–H stretch of hydrogen-bonded NH₂ on Si", "at": "N141 N152", "modes": 2, "harmonic_per_cm": {"r²SCAN+rVV10": 3519, "rev-vdW-DF2": 3414, "PBEsol": 3405}, "range_per_cm": [3507, 3529], "with_anharmonicity_per_cm": 3359, "harmonic_with_D_per_cm": 2549, "bond_Å": {"r²SCAN+rVV10": 1.011, "rev-vdW-DF2": 1.021, "PBEsol": 1.023}, "force_constant_eV_per_Å2": 41.9, "hydrogen_bond": "2.24 Å from H to F or N"}, {"assignment": "antisymmetric N–H stretch of hydrogen-bonded NH₂ on N", "at": "N166", "share_percent": 60, "mixed_with": "N–H stretch of NH on Mo and N (40%)", "modes": 1, "harmonic_per_cm": {"r²SCAN+rVV10": 3518, "rev-vdW-DF2": 3415, "PBEsol": 3435}, "with_anharmonicity_per_cm": 3354, "harmonic_with_D_per_cm": 2596, "normal_intensity_km_per_mol": {"r²SCAN+rVV10": 0.3, "rev-vdW-DF2": 0.2, "PBEsol": 0.5}, "bond_Å": {"r²SCAN+rVV10": 1.017, "rev-vdW-DF2": 1.026, "PBEsol": 1.028}, "force_constant_eV_per_Å2": 39.6, "hydrogen_bond": "1.93 Å from H to F"}, {"assignment": "N–H stretch of NH on Mo and N", "at": "N165", "share_percent": 60, "mixed_with": "antisymmetric N–H stretch of hydrogen-bonded NH₂ on N (40%)", "modes": 1, "harmonic_per_cm": {"r²SCAN+rVV10": 3500, "rev-vdW-DF2": 3396, "PBEsol": 3417}, "with_anharmonicity_per_cm": 3336, "harmonic_with_D_per_cm": 2566, "bond_Å": {"r²SCAN+rVV10": 1.014, "rev-vdW-DF2": 1.024, "PBEsol": 1.023}, "force_constant_eV_per_Å2": 41.3}, {"assignment": "symmetric N–H stretch of weakly hydrogen-bonded NH₂ on Si", "at": "N143 N151", "modes": 2, "harmonic_per_cm": {"r²SCAN+rVV10": 3500, "rev-vdW-DF2": 3394, "PBEsol": 3394}, "range_per_cm": [3490, 3511], "with_anharmonicity_per_cm": 3342, "harmonic_with_D_per_cm": 2530, "bond_Å": {"r²SCAN+rVV10": 1.011, "rev-vdW-DF2": 1.021, "PBEsol": 1.022}, "force_constant_eV_per_Å2": 41.9, "hydrogen_bond": "2.32 Å from H to N"}, {"assignment": "symmetric N–H stretch of hydrogen-bonded NH₂ on Si", "at": "N142 N150", "modes": 2, "harmonic_per_cm": {"r²SCAN+rVV10": 3468, "rev-vdW-DF2": 3356, "PBEsol": 3320}, "range_per_cm": [3460, 3469], "by_field_per_cm": {"normal": 3462, "in_plane": 3468}, "with_anharmonicity_per_cm": 3307, "harmonic_with_D_per_cm": 2508, "bond_Å": {"r²SCAN+rVV10": 1.015, "rev-vdW-DF2": 1.025, "PBEsol": 1.028}, "force_constant_eV_per_Å2": 40.5, "hydrogen_bond": "2.13 Å from H to F or N"}, {"assignment": "N–H stretch of weakly hydrogen-bonded NH on two Si", "at": "N98", "modes": 1, "harmonic_per_cm": {"r²SCAN+rVV10": 3452, "rev-vdW-DF2": 3358, "PBEsol": 3354}, "with_anharmonicity_per_cm": 3288, "harmonic_with_D_per_cm": 2523, "bond_Å": {"r²SCAN+rVV10": 1.018, "rev-vdW-DF2": 1.027, "PBEsol": 1.029}, "force_constant_eV_per_Å2": 39.7, "hydrogen_bond": "2.24 Å from H to F"}, {"assignment": "symmetric N–H stretch of hydrogen-bonded NH₂ on N", "at": "N166", "modes": 1, "harmonic_per_cm": {"r²SCAN+rVV10": 3397, "rev-vdW-DF2": 3299, "PBEsol": 3286}, "with_anharmonicity_per_cm": 3231, "harmonic_with_D_per_cm": 2451, "bond_Å": {"r²SCAN+rVV10": 1.017, "rev-vdW-DF2": 1.027, "PBEsol": 1.029}, "force_constant_eV_per_Å2": 39.5, "hydrogen_bond": "1.93 Å from H to F"}, {"assignment": "N–H stretch of hydrogen-bonded NH₂ on two Si", "at": "N104", "modes": 2, "harmonic_per_cm": {"r²SCAN+rVV10": 3115, "rev-vdW-DF2": 2930, "PBEsol": 2795}, "range_per_cm": [3103, 3130], "by_field_per_cm": {"normal": 3109, "in_plane": 3115}, "with_anharmonicity_per_cm": 2907, "harmonic_with_D_per_cm": 2274, "bond_Å": {"r²SCAN+rVV10": 1.039, "rev-vdW-DF2": 1.054, "PBEsol": 1.065}, "force_constant_eV_per_Å2": 31.5, "hydrogen_bond": "2.00 Å from H to N"}, {"assignment": "scissor of NH₂ on N", "at": "N166", "mixed_with": "wag of NH₂ on N (15%)", "modes": 1, "harmonic_per_cm": {"r²SCAN+rVV10": 1626, "rev-vdW-DF2": 1573, "PBEsol": 1544}}, {"assignment": "scissor of NH₂ on two Si", "at": "N104", "modes": 1, "harmonic_per_cm": {"r²SCAN+rVV10": 1575, "rev-vdW-DF2": 1537, "PBEsol": 1518}, "harmonic_with_D_per_cm": 1150}, {"assignment": "scissor of NH₂ on Si", "modes": 6, "harmonic_per_cm": {"r²SCAN+rVV10": 1574, "rev-vdW-DF2": 1529, "PBEsol": 1502}, "range_per_cm": [1531, 1593], "by_field_per_cm": {"normal": 1563, "in_plane": 1579}, "harmonic_with_D_per_cm": 1181}, {"assignment": "bend of NH on Mo and N", "at": "N165", "share_percent": 47, "mixed_with": "rock of NH₂ on N (46%)", "modes": 1, "harmonic_per_cm": {"r²SCAN+rVV10": 1479, "rev-vdW-DF2": 1432, "PBEsol": 1416}, "harmonic_with_D_per_cm": 1165, "normal_intensity_km_per_mol": {"r²SCAN+rVV10": 0.6, "rev-vdW-DF2": 0.3, "PBEsol": 0.7}, "in_plane_intensity_km_per_mol": {"PBEsol": 0.7}}, {"assignment": "rock of NH₂ on N", "at": "N166", "share_percent": 38, "mixed_with": "bend of NH on Mo and N (31%); wag of NH₂ on two Si (19%)", "modes": 1, "harmonic_per_cm": {"r²SCAN+rVV10": 1222, "rev-vdW-DF2": 1187, "PBEsol": 1165}, "harmonic_with_D_per_cm": 883}, {"assignment": "wag of NH₂ on two Si", "at": "N104", "share_percent": 70, "modes": 1, "harmonic_per_cm": {"r²SCAN+rVV10": 1219, "rev-vdW-DF2": 1215, "PBEsol": 1233}, "harmonic_with_D_per_cm": 959}, {"assignment": "N–N stretch of NH₂ on N", "at": "N166", "share_percent": 71, "modes": 1, "harmonic_per_cm": {"r²SCAN+rVV10": 1207, "rev-vdW-DF2": 1173, "PBEsol": 1215}, "normal_intensity_km_per_mol": {"r²SCAN+rVV10": 2.0, "rev-vdW-DF2": 0.1, "PBEsol": 15}, "bond_Å": {"r²SCAN+rVV10": 1.379, "rev-vdW-DF2": 1.382, "PBEsol": 1.371}, "force_constant_eV_per_Å2": 26.5}, {"assignment": "bend of NH on two Si", "at": "N98", "modes": 1, "harmonic_per_cm": {"r²SCAN+rVV10": 1186, "rev-vdW-DF2": 1150, "PBEsol": 1128}, "normal_intensity_km_per_mol": {"r²SCAN+rVV10": 1.2, "rev-vdW-DF2": 2.8, "PBEsol": 1.5}}, {"assignment": "twist of NH₂ on two Si", "at": "N104", "share_percent": 52, "mixed_with": "Mo–N stretch of N on Mo and Si (25%); Si–N stretch of N on Mo and Si (15%)", "modes": 1, "harmonic_per_cm": {"r²SCAN+rVV10": 1131, "rev-vdW-DF2": 1114, "PBEsol": 1117}}, {"assignment": "Mo–N stretch of N on Mo and Si", "at": "N134", "share_percent": 31, "mixed_with": "twist of NH₂ on two Si (29%); Si–N stretch of N on Mo and Si (25%)", "modes": 1, "harmonic_per_cm": {"r²SCAN+rVV10": 1094, "rev-vdW-DF2": 1065, "PBEsol": 1066}, "bond_Å": {"r²SCAN+rVV10": 1.766, "rev-vdW-DF2": 1.779, "PBEsol": 1.776}, "force_constant_eV_per_Å2": 32.7}, {"assignment": "rock of NH₂ on Si", "at": "N142 N143 N150 N151", "share_percent": 75, "modes": 4, "harmonic_per_cm": {"r²SCAN+rVV10": 904, "rev-vdW-DF2": 891, "PBEsol": 889}, "range_per_cm": [889, 926], "by_field_per_cm": {"normal": 913, "in_plane": 904}, "harmonic_with_D_per_cm": 733}, {"assignment": "Si–N stretch of NH₂ on Si", "share_percent": 66, "mixed_with": "motion of the slab's own bonds (17%); rock of NH₂ on Si (12%)", "modes": 7, "harmonic_per_cm": {"r²SCAN+rVV10": 875, "rev-vdW-DF2": 845, "PBEsol": 856}, "range_per_cm": [841, 913], "by_field_per_cm": {"normal": 892, "in_plane": 874}, "harmonic_with_D_per_cm": 809, "bond_Å": {"r²SCAN+rVV10": 1.712, "rev-vdW-DF2": 1.725, "PBEsol": 1.718}, "force_constant_eV_per_Å2": 22.1}, {"assignment": "wag of NH₂ on N", "at": "N166", "share_percent": 62, "modes": 1, "harmonic_per_cm": {"r²SCAN+rVV10": 874, "rev-vdW-DF2": 839, "PBEsol": 848}, "harmonic_with_D_per_cm": 701}, {"assignment": "rock of NH₂ on Si", "at": "N141", "share_percent": 78, "modes": 1, "harmonic_per_cm": {"r²SCAN+rVV10": 816, "rev-vdW-DF2": 785, "PBEsol": 777}, "harmonic_with_D_per_cm": 676, "normal_intensity_km_per_mol": {"r²SCAN+rVV10": 0.4, "rev-vdW-DF2": 1.1, "PBEsol": 0.5}}, {"assignment": "rock of NH₂ on two Si", "at": "N104", "share_percent": 75, "coupling_percent": 6, "modes": 1, "harmonic_per_cm": {"r²SCAN+rVV10": 747, "rev-vdW-DF2": 756, "PBEsol": 791}}, {"assignment": "antisymmetric Si–N stretch of NH₂ on two Si", "at": "N104", "share_percent": 39, "mixed_with": "bend of NH on two Si (22%)", "coupling_percent": 5, "modes": 2, "harmonic_per_cm": {"r²SCAN+rVV10": 735, "rev-vdW-DF2": 726, "PBEsol": 737}, "range_per_cm": [724, 737], "bond_Å": {"r²SCAN+rVV10": 1.829, "rev-vdW-DF2": 1.833, "PBEsol": 1.821}, "force_constant_eV_per_Å2": 9.7}, {"assignment": "bend of NH on Mo and N", "at": "N165", "share_percent": 34, "mixed_with": "motion of the slab's own bonds (24%)", "coupling_percent": 7, "modes": 2, "harmonic_per_cm": {"r²SCAN+rVV10": 686, "rev-vdW-DF2": 666, "PBEsol": 673}, "range_per_cm": [661, 690]}, {"assignment": "antisymmetric Mo–F stretch of F on Mo", "at": "F160 F162", "share_percent": 76, "coupling_percent": 12, "modes": 2, "harmonic_per_cm": {"r²SCAN+rVV10": 492, "rev-vdW-DF2": 480, "PBEsol": 484}, "range_per_cm": [482, 512], "by_field_per_cm": {"normal": 512, "in_plane": 488}, "harmonic_with_D_per_cm": 479, "bond_Å": {"r²SCAN+rVV10": 1.963, "rev-vdW-DF2": 1.972, "PBEsol": 1.961}, "force_constant_eV_per_Å2": 11.5}, {"assignment": "torsion of NH₂ on N", "at": "N166", "share_percent": 47, "mixed_with": "skeletal bend at Mo on four F and two N (36%)", "coupling_percent": 8, "modes": 1, "harmonic_per_cm": {"r²SCAN+rVV10": 310, "rev-vdW-DF2": 290, "PBEsol": 303}, "normal_intensity_km_per_mol": {"r²SCAN+rVV10": 0.9, "rev-vdW-DF2": 0.3, "PBEsol": 0.9}}], "strongest_left_out_for_their_coupling": ["torsion of NH₂ on Si", "wag of NH₂ on Si", "symmetric Si–N stretch of NH on two Si", "Mo–N stretch of NH on Mo and N", "symmetric Si–N stretch of NH₂ on two Si", "symmetric Mo–F stretch of F on Mo"]}, "difference_spectrum": {"about": "r²SCAN+rVV10's harmonic spectrum of the moving groups alone, after the step less before, for a field along the normal, with Gaussian lines 20 cm⁻¹ wide at half height. These are its largest peaks above 990 cm⁻¹ that come from the bands given, each as the km/mol of one line of the same height. A band that only shifts makes a loss beside a gain, though one of the two can be too low or too weak to be listed. Gases aren't included. Nor are any groups that were held, whose intensities can change by as much or more, as an adsorbate screens or turns them.", "peaks": [{"per_cm": 3558, "mostly": "antisymmetric N–H stretch of hydrogen-bonded NH₂ on Si"}, {"per_cm": 3129, "mostly": "N–H stretch of hydrogen-bonded NH₂ on two Si"}, {"per_cm": 3103, "mostly": "N–H stretch of hydrogen-bonded NH₂ on two Si"}, {"per_cm": 3002, "mostly": "N–H stretch of hydrogen-bonded NH₂ on two Si"}, {"per_cm": 1594, "mostly": "scissor of NH₂ on Si"}, {"per_cm": 1576, "mostly": "scissor of NH₂ on two Si"}, {"per_cm": 1555, "mostly": "scissor of NH₂ on Si"}, {"per_cm": 1221, "mostly": "rock of NH₂ on N"}, {"per_cm": 1156, "mostly": "twist of NH₂ on two Si"}, {"per_cm": 1132, "mostly": "twist of NH₂ on two Si"}, {"per_cm": 1110, "mostly": "Mo–N stretch of N on Mo and Si"}, {"per_cm": 1091, "mostly": "Mo–N stretch of N on Mo and Si"}]}, "run_times": ["r²SCAN+rVV10 relaxation in VASP, after a rough warm-up in PBEsol, 2 runs (164 to 168 atoms): 1,780 to 2,277 s each on 32 vCPUs (AMD EPYC).", "r²SCAN+rVV10 force constants and dipole derivatives by finite differences in VASP, after a rough warm-up in PBEsol, 34 runs (164 to 168 atoms): 1,361 to 10,015 s each on 32 vCPUs (AMD EPYC, Intel Xeon).", "rev-vdW-DF2 relaxation in VASP, after a rough warm-up in PBEsol, 2 runs (164 to 168 atoms): 1,912 to 3,556 s each on 16 vCPUs (AMD EPYC).", "rev-vdW-DF2 force constants and dipole derivatives by finite differences in VASP, after a rough warm-up in PBEsol, 30 runs (164 to 168 atoms): 1,149 to 12,406 s each on 16 vCPUs (AMD EPYC, Intel Xeon).", "PBEsol relaxation in VASP, after a rough warm-up in PBEsol, 2 runs (164 to 168 atoms): 1,626 to 1,894 s each on 16 vCPUs (AMD EPYC).", "PBEsol force constants and dipole derivatives by finite differences in VASP, after a rough warm-up in PBEsol, 30 runs (164 to 168 atoms): 850 to 7,077 s each on 16 vCPUs (AMD EPYC, Intel Xeon).", "PBEsol Born charges by perturbation theory in VASP, after a rough warm-up in PBEsol, 2 runs (164 to 168 atoms): 2,251 to 2,902 s each on 16 vCPUs (Intel Xeon).", "PBEsol forces in two fields along the normal in VASP, after a rough warm-up in PBEsol, 2 runs (164 to 168 atoms): 474 to 561 s each on 16 vCPUs (AMD EPYC)."]}